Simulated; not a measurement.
{"formula": "Ba3Cu2Ga3", "space_group": "C2/m", "property": "relaxed structure and formation energy", "method": {"name": "r²SCAN", "program": "dft", "known_error": "On alloys and other crystals with few anions or none in our tests, it missed measured formation enthalpies by 0.05 eV per atom and volumes by 1.5% on average. Its competing phases and elements may have used any of our builds. Put on one zero, their energies agreed within 0.13 meV per atom in nine of ten, but about one magnetic run in fifty ended in another state."}, "notes": ["A learned potential took the relaxation's first steps, and DFT finished it. No distortion of lower symmetry was looked for, except any that an order of spins or orbitals brings, so the crystal may be unstable against one.", "The hull is built from a list of measured and predicted phases of these elements, in the same method. Most of those were relaxed by a learned potential and then loosely by DFT, which in a few left the potential's cell as it was.", "In our tests the cohesive energies of 22 transition metals missed by 0.4 eV per atom on average, and a compound carries its elements' errors in proportion.", "The states at the Fermi level are averaged over about 0.1 eV.", "A label such as Ba1 counts that element's sites, in the structure's order.", "The formation energy is relative to bcc Ba, fcc Cu and α-Ga.", "Our list of phases has no other structure of this formula, so none was compared."], "structure": {"cell": {"a": 18.286, "b": 4.275, "c": 5.908, "beta": 98.18}, "sites": [["Ba", "2a", 0, 0, 0], ["Ba", "4i", 0.1503, 0, 0.5477], ["Cu", "4i", 0.2206, 0, 0.062], ["Ga", "2d", 0, 0.5, 0.5], ["Ga", "4i", 0.3431, 0, 0.9375]], "relaxed_in": "r²SCAN", "before_relaxation": {"source": "a calculated one from the Alexandria database", "space_group": "C2/m", "cell": {"a": 18.598, "b": 4.268, "c": 5.967, "beta": 98.4}, "sites": [["Ba", "2a", 0, 0, 0], ["Ba", "4i", 0.1507, 0, 0.5528], ["Cu", "4i", 0.2226, 0, 0.0712], ["Ga", "2d", 0, 0.5, 0.5], ["Ga", "4i", 0.3455, 0, 0.9334]]}}, "values": {"formation_energy_eV_per_atom": -0.312, "energy_above_hull_meV_per_atom": 66, "cohesive_energy_eV_per_atom": 3.11, "band_gap_eV": 0.0, "states_at_fermi_level_per_eV_per_atom": 0.65, "unenhanced_sommerfeld_coefficient_mJ_per_K2_per_mol_of_atoms": 1.53, "density_g_per_cm3": 5.44, "volume_Å3_per_atom": 28.57, "magnetic_order": "none", "dimensions_of_bonding": 3, "is_polar": false, "nearest_neighbours_Å": {"Cu–Ga": 2.44, "Ba–Cu": 3.13, "Ba–Ga": 3.46}, "neighbours": {"Ba1": "8 Ga (4 at 3.55 and 4 at 3.65 Å), 4 Ba (2 at 3.94 and 2 at 4.10 Å) and 2 Cu at 4.00 Å", "Ba2": "4 Cu (1 at 3.13, 1 at 3.31 and 2 at 3.73 Å), 7 Ga at 3.46 to 3.93 Å and 2 Ba at 3.94 and 4.10 Å", "Cu": "3 Ga (2 at 2.44 and 1 at 2.45 Å), 2 Cu at 2.55 Å and 4 Ba (1 at 3.13, 1 at 3.31 and 2 at 3.73 Å)", "Ga1": "8 Ba (4 at 3.46 and 4 at 3.65 Å)", "Ga2": "3 Cu (2 at 2.44 and 1 at 2.45 Å) and 6 Ba (2 at 3.55, 2 at 3.59 and 2 at 3.71 Å)"}, "lowest_mixture_of_other_formulas": [{"formula": "BaCuGa", "space_group": "P2_13", "share_of_atoms": 0.75, "formation_energy_eV_per_atom": -0.341, "structure_is_from": "Alexandria"}, {"formula": "Ba8Ga7", "space_group": "P2_13", "share_of_atoms": 0.144, "formation_energy_eV_per_atom": -0.468, "structure_is_from": "the Materials Project"}, {"formula": "Ba5Ga6", "space_group": "P6_3/mcm", "share_of_atoms": 0.106, "formation_energy_eV_per_atom": -0.515, "structure_is_from": "the Materials Project"}], "energy_above_that_mixture_meV_per_atom": 66}, "notes_on_the_results": {"notes": ["No lower state came from starting with parallel or opposed spins."]}, "run_times": {"relaxation_and_ground_state": ["The learned potential PET-MAD, first guess at the structure, which DFT may not use (8 atoms): 15 s on 4 vCPUs (AMD EPYC).", "r²SCAN single point, 6 runs (8 atoms): from 9 s (144 k-points, light settings) to 28 s (144 k-points, spin-polarised, light settings) on 4 vCPUs (AMD EPYC), summing to 99 s.", "r²SCAN single point, 5 runs: from 8 s (8 atoms, 450 k-points) to 44 s (16 atoms, 96 k-points, spin-polarised, light settings) on 16 vCPUs (AMD EPYC), summing to 2.4 min.", "r²SCAN relaxation (8 atoms, 200 k-points, 5 steps): 17 s on 16 vCPUs (AMD EPYC).", "r²SCAN single point with band energies (8 atoms, 216 k-points, bands at 282 k-points): 11 s on 16 vCPUs (AMD EPYC).", "Together these used 53 vCPU-minutes."]}}